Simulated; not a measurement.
{"formula": "TiFeRhAl", "space_group": "F-43m", "property": "Seebeck coefficient against doping and temperature", "of": {"carriers": "holes"}, "method": {"name": "Boltzmann equation at a constant relaxation time, on HSE06's bands with spin–orbit coupling, as our own script fitted them to its levels and r²SCAN's", "program": "The DFT code and BoltzTraP2 26.3.1", "known_error": "In our tests on 16 doped crystals with gaps under 1 eV in r²SCAN, it missed 66 measured coefficients by 20 μV/K in the median, and nine in ten by under 70."}, "notes": ["BoltzTraP2 interpolated the bands from 179 k-points that symmetry leaves distinct, and misses further points near the edges by about 2 meV.", "In an intermetallic compound of a transition metal, HSE06 can make the gap far too wide.", "Each mass is that of one parabolic band with as many holes and the same conductivity or Seebeck coefficient. Those are of the holes alone, and count the undoped crystal's own among them.", "While one sign of carrier conducts, the coefficient depends on how the relaxation time changes with energy, and not on its length. The second set of values has scattering in proportion to the density of states, which in doped crystals missed measurements by more, nearly always falling short, and sometimes had the wrong sign.", "Doping only moves the Fermi level in the static crystal's bands, which is crude at 10²¹ per cm³. Phonon drag and polarons are left out, and whether the crystal can be so doped or so heated isn't calculated.", "The remaining notes are on the crystal's structure and ground state.", "In an intermetallic compound, boride, carbide or silicide of a transition metal, the gap in r²SCAN can be too wide as well as too narrow."], "caution": "Some of these results are doubtful; see the notes after them.", "structure": {"cell": {"a": 5.924}, "sites": [["Ti", "4a", 0, 0, 0], ["Fe", "4c", 0.25, 0.25, 0.25], ["Rh", "4d", 0.75, 0.75, 0.75], ["Al", "4b", 0.5, 0.5, 0.5]], "relaxed_in": "r²SCAN", "starting_structure": "a calculated one from the Open Quantum Materials Database"}, "values": {"net_doping_per_cm3": [1e+18, 1e+19, 1e+20, 1e+21], "seebeck_coefficient_microvolt_per_K": {"300 K": [501, 307, 137, 34], "600 K": [604, 407, 218, 77], "900 K": [646, 468, 276, 122]}, "seebeck_coefficient_with_scattering_by_density_of_states_microvolt_per_K": {"300 K": [432, 240, 87, 7], "600 K": [535, 339, 158, 27], "900 K": [590, 396, 206, 52]}, "conductivity_over_relaxation_time_1e18_per_ohm_m_s": {"300 K": [0.05, 0.5, 4.8, 39], "600 K": [0.046, 0.46, 4.5, 37], "900 K": [0.044, 0.43, 4.2, 36]}, "undoped_seebeck_coefficient_microvolt_per_K": {"900 K": 245}, "undoped_seebeck_coefficient_with_scattering_by_density_of_states_microvolt_per_K": {"900 K": 671}, "undoped_conductivity_over_relaxation_time_1e18_per_ohm_m_s": {"900 K": 0.0096}, "undoped_carriers_of_each_sign_per_cm3": {"900 K": 1.5e+17}, "fermi_level_below_the_valence_band_top_eV": {"300 K": [-0.08, -0.02, 0.07, 0.28], "600 K": [-0.23, -0.11, 0.03, 0.27], "900 K": [-0.4, -0.22, -0.03, 0.24]}, "conductivity_mass_in_electron_masses": {"300 K": [0.56, 0.57, 0.58, 0.72], "600 K": [0.61, 0.61, 0.62, 0.75], "900 K": [0.66, 0.66, 0.67, 0.78]}, "seebeck_mass_in_electron_masses": {"300 K": [1.1, 1.1, 1.2, 1.1], "600 K": [1.2, 1.2, 1.2, 1.3], "900 K": [1.3, 1.3, 1.3, 1.5]}, "highest_power_factor_over_relaxation_time_1e10_W_per_m_K2_s": {"300 K": 9.2, "600 K": 26, "900 K": 54}, "doping_at_that_power_factor_per_cm3": {"300 K": 1e+20, "600 K": 3e+20, "900 K": 1e+21}, "seebeck_coefficient_at_that_power_factor_microvolt_per_K": {"300 K": 126, "600 K": 135, "900 K": 122}, "gap_of_these_bands_eV": 1.28}, "ground_state": {"method": "r²SCAN", "program": "dft", "energy_above_hull_meV_per_atom": 0, "magnetic_order": "none"}, "notes_on_the_results": {"notes": ["The bands are r²SCAN's, corrected by a fit to HSE06's own levels at 78 k-points. Near the edges the fit misses a point that is left out of it by about 12 meV, on average.", "The bands have a gap of 1.28 eV, against a gap of 0.37 eV in r²SCAN with spin–orbit coupling.", "Within 0.3 eV of their top, the valence bands have maxima at Γ (one valley, shared by 2 bands) and at Γ (one valley, 0.05 eV lower).", "The undoped crystal's own electrons and holes change the coefficient by 10 μV/K or more up to 10¹⁸ per cm³ at 900 K, and the second set's often at heavier doping and lower temperature too. Those values hang on the gap, and on giving electrons and holes the same relaxation time.", "The undoped values hang on the gap, and the coefficient above all on the assumption that electrons and holes have the same relaxation time. At 300 and 600 K the gap is too wide for the sums to give them.", "The highest power factor is sought among the dopings of 10¹⁷ to 10²¹ per cm³ that give the coefficient the carriers' own sign, and leave the Fermi level within 0.5 eV of the gap. At 900 K it is still rising at one of those limits."]}, "run_times": {"this_property": ["r²SCAN+SOC single point with band energies, 7 runs (4 atoms, 7×7×7 k-mesh): from 6 s (bands at 10 k-points) to 18 s (bands at 15 k-points) on 4 vCPUs, summing to 92 s.", "Gaussian-process model of a hybrid's correction to the bands, 4 runs: 2 to 3 s each on 4 vCPUs (Intel Xeon), summing to 10 s.", "HSE06+SOC single point with band energies, 3 runs (4 atoms, 5×5×5 k-mesh, light settings): from 30 s (bands at 20 k-points) to 39 s (bands at 28 k-points) on 16 vCPUs (AMD EPYC), summing to 1.8 min.", "BoltzTraP2, band interpolation and Boltzmann transport (4 atoms, 14 bands, 179 irreducible k-points): 22 s on 4 vCPUs (Intel Xeon).", "BoltzTraP2, band interpolation and search for valleys (4 atoms, 14 bands, 179 irreducible k-points): 11 s on 4 vCPUs (Intel Xeon).", "Together these used 37 vCPU-minutes."]}}